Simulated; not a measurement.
{"material": "amorphous Sc₀.₉Ba₀.₁O₁.₄₅ on 4H-SiC", "family": "amorphous insulators on GaN and silicon carbide", "design": {"channel": "4H-SiC", "host": "Sc", "guest": "Ba", "share": 0.1, "nitrogen": 0}, "what": "one cell of amorphous Sc₀.₉Ba₀.₁O₁.₄₅", "formula": "Ba4Sc38O61", "method": "Quenched from the melt with the learned potential PET-MAD, which also gave the vibrations, and relaxed with its cell in r²SCAN (our DFT code). The gap with vibrations is from one snapshot, so its difference from the gap at rest is noisy. A gap is at Γ. It passes over one filled level for every 20 anions, and up to as many empty ones that are spread over fewer than ten atoms. The number of empty levels that are passed over is 0 in r²SCAN, 0 in HSE06, and in dielectric-dependent PBE0 0 at rest and 1 in the snapshot. So those four gaps may not all end on the same level. With no empty level passed over in each, and the same filled ones, the gaps would be 4.00, 5.20, 5.96 and 5.63 eV. Our DFT code is version 0.2.0, and VASP is version 6.6.1, in our patched build r10. PET-MAD gives forces in two ways, as the gradient of its energy and by a quicker direct prediction, which needn't agree with it. This cell was quenched with the gradient, and the glasses in the method's own check against measurements with the direct forces. The optical permittivity is from r²SCAN in VASP.", "check_against_measurements": {"summary": "Barriers for holes were compared with 18 photoemission values from three groups, mostly of simple oxides on GaN. A change of insulator within one group's values was 0.63 eV off, against 1.03 eV for predicting no change, but among the metal oxides alone it was hardly better than predicting no change. Barriers for electrons failed the same check (1.6 eV off, no better than no change), and oxynitrides, the interface's own dipole and the other properties are unchecked.", "properties": {"barrier for holes": {"bar": "missed, with an error in a change of 0.63 eV, where 0.5 was allowed and predicting no change gives 1.03", "least_change_taken_as_resolved": "0.65 eV"}}, "failed": {"barrier for electrons": "an error in a change of 1.63 eV, against a bar of 0.50 and 1.60 for predicting no change"}}, "known_limit": "Against 12 measured cases on GaN and SiC, ten of this method's conduction edges were within about 0.8 eV, as often high as low. MgO's was about 3 eV too low, and that of an oxide of Al and Ti 1.5 eV too high. So a change in the barrier for electrons between insulators was no better than predicting none.", "caveats": ["By our own rule, a cell is partly crystallised if its cations' strongest Bragg peak is over half a perfect crystal's. Glassy ones have 0.15 to 0.4 of it, and some lie between.", "The hybrid's gaps of these glasses can miss those of real films by about 2 eV either way. Silica's is 9.9 eV against a measured 8.9 (Afanas'ev and Stesmans, 2000), and MgO's barriers on GaN are 2.3 eV for holes and 0.1 for electrons, against a measured 1.2 and 2.8 (Supardan and colleagues, 2019)."], "quench_ps": 13.8, "partly_crystallised": false, "density_g_cm3": 3.909, "optical_permittivity_zz": 4.011, "gap_ev": {"r2scan": 4.001, "hse06": 5.199, "dielectric_dependent_pbe0": 5.959, "dielectric_dependent_pbe0_with_vibrations": 5.909}, "cations": {"Ba": {"anions_around": 6.5, "median_bond_angstrom": 2.709}, "Sc": {"anions_around": 5.737, "median_bond_angstrom": 2.1}}, "largest_force_left_ev_angstrom": 0.067, "structure_from_learned_potential": {"lattice_angstrom": [[11.102, 0.0, 0.0], [0.0, 11.102, 0.0], [0.0, 0.0, 11.102]], "sites_fractional": [["Ba", 0.2032, 0.9748, 0.5397], ["Sc", 0.1747, 0.4793, 0.3131], ["O", 0.2779, 0.1011, 0.3145], ["Sc", 0.3426, 0.0731, 0.8981], ["O", 0.0515, 0.1775, 0.424], ["O", 0.0355, 0.6391, 0.8828], ["O", 0.0262, 0.4089, 0.2355], ["Sc", 0.1194, 0.5605, 0.577], ["O", 0.1789, 0.1563, 0.8762], ["O", 0.085, 0.409, 0.9513], ["Ba", 0.7196, 0.2264, 0.8157], ["O", 0.3394, 0.153, 0.0703], ["Sc", 0.0266, 0.7533, 0.2772], ["O", 0.5188, 0.6229, 0.0043], ["Sc", 0.6708, 0.4736, 0.0429], ["Sc", 0.8459, 0.4596, 0.2879], ["Sc", 0.1919, 0.5366, 0.8483], ["Sc", 0.5322, 0.5059, 0.2984], ["O", 0.8634, 0.781, 0.7846], ["O", 0.4373, 0.1993, 0.8227], ["Sc", 0.1626, 0.2925, 0.5564], ["O", 0.9327, 0.1775, 0.8992], ["Sc", 0.4816, 0.1266, 0.6551], ["O", 0.2244, 0.677, 0.7066], ["O", 0.3153, 0.1889, 0.5736], ["Sc", 0.1378, 0.2242, 0.2828], ["O", 0.7128, 0.5801, 0.6685], ["O", 0.026, 0.9525, 0.6969], ["O", 0.2511, 0.3311, 0.3902], ["O", 0.1532, 0.6345, 0.2106], ["O", 0.382, 0.8618, 0.2421], ["Ba", 0.8207, 0.9542, 0.5911], ["O", 0.7779, 0.4454, 0.4696], ["Sc", 0.33, 0.7961, 0.8377], ["O", 0.0132, 0.2316, 0.6412], ["Sc", 0.2937, 0.9953, 0.1705], ["Sc", 0.4816, 0.7677, 0.1098], ["Sc", 0.0186, 0.3075, 0.8037], ["O", 0.8541, 0.446, 0.0941], ["O", 0.556, 0.3012, 0.6492], ["O", 0.1389, 0.8945, 0.1561], ["Sc", 0.0415, 0.0343, 0.86], ["Sc", 0.2118, 0.2871, 0.0165], ["O", 0.0608, 0.1622, 0.1316], ["O", 0.4659, 0.5282, 0.6953], ["O", 0.3967, 0.892, 0.9899], ["Sc", 0.9735, 0.9935, 0.1451], ["Sc", 0.8201, 0.6203, 0.5174], ["O", 0.2668, 0.6605, 0.9682], ["O", 0.819, 0.0781, 0.1216], ["O", 0.7394, 0.7671, 0.4507], ["Sc", 0.0415, 0.7786, 0.7497], ["Sc", 0.6054, 0.4513, 0.5652], ["O", 0.3202, 0.4158, 0.9199], ["Sc", 0.6665, 0.9935, 0.1056], ["Sc", 0.0159, 0.5197, 0.083], ["O", 0.8178, 0.2795, 0.2889], ["O", 0.7777, 0.1641, 0.5059], ["O", 0.5223, 0.5806, 0.4652], ["Sc", 0.6642, 0.2077, 0.3732], ["O", 0.383, 0.9722, 0.7523], ["O", 0.8909, 0.8761, 0.2596], ["Sc", 0.3886, 0.6437, 0.576], ["O", 0.5905, 0.4288, 0.8788], ["O", 0.2568, 0.5817, 0.4565], ["O", 0.629, 0.0224, 0.7108], ["O", 0.5091, 0.4068, 0.1344], ["O", 0.5808, 0.1205, 0.226], ["Sc", 0.5885, 0.6108, 0.8221], ["Sc", 0.5636, 0.9283, 0.8451], ["Sc", 0.3929, 0.2176, 0.409], ["Sc", 0.3727, 0.5179, 0.07], ["O", 0.6968, 0.2849, 0.0442], ["O", 0.0521, 0.4307, 0.4761], ["O", 0.5413, 0.3441, 0.3913], ["O", 0.6823, 0.8657, 0.9685], ["O", 0.3669, 0.7978, 0.4927], ["O", 0.2477, 0.398, 0.1554], ["O", 0.5006, 0.7628, 0.7768], ["O", 0.5248, 0.1112, 0.4743], ["O", 0.9681, 0.6473, 0.6244], ["Sc", 0.4495, 0.3735, 0.7904], ["Sc", 0.8617, 0.5772, 0.7824], ["Ba", 0.5448, 0.8969, 0.4146], ["Sc", 0.9108, 0.2767, 0.4908], ["O", 0.9068, 0.629, 0.3465], ["O", 0.9526, 0.6976, 0.0972], ["O", 0.7523, 0.6096, 0.9238], ["O", 0.4095, 0.6237, 0.2242], ["O", 0.8784, 0.4048, 0.7746], ["O", 0.1651, 0.8712, 0.8714], ["Sc", 0.5283, 0.2218, 0.086], ["Sc", 0.7666, 0.7402, 0.2754], ["O", 0.6917, 0.5624, 0.232], ["O", 0.6276, 0.8334, 0.2007], ["Sc", 0.1163, 0.7715, 0.0198], ["Sc", 0.2868, 0.7336, 0.3382], ["Sc", 0.8353, 0.7761, 0.9591], ["Sc", 0.8668, 0.251, 0.1039], ["O", 0.5668, 0.0735, 0.977], ["O", 0.1643, 0.4264, 0.6978], ["O", 0.9665, 0.9134, 0.9829], ["O", 0.1336, 0.8045, 0.4039]]}, "structure_after_r2scan": {"lattice_angstrom": [[11.419, -0.379, -0.377], [-0.379, 10.987, 0.067], [-0.377, 0.067, 10.974]], "sites_fractional": [["Ba", 0.2075, 0.9619, 0.5348], ["Sc", 0.1693, 0.4654, 0.2995], ["O", 0.282, 0.1003, 0.3229], ["Sc", 0.3351, 0.0645, 0.8903], ["O", 0.0081, 0.1063, 0.3262], ["O", 0.0486, 0.624, 0.8916], ["O", 0.0358, 0.3496, 0.1966], ["Sc", 0.1013, 0.6007, 0.5333], ["O", 0.1871, 0.1587, 0.8563], ["O", 0.0864, 0.3901, 0.9364], ["Ba", 0.7229, 0.2319, 0.8463], ["O", 0.3589, 0.1431, 0.0653], ["Sc", 0.0136, 0.7469, 0.2623], ["O", 0.5242, 0.6293, 0.0135], ["Sc", 0.6713, 0.4883, 0.065], ["Sc", 0.8516, 0.4856, 0.334], ["Sc", 0.1897, 0.5314, 0.8426], ["Sc", 0.5317, 0.5137, 0.306], ["O", 0.8803, 0.7717, 0.8015], ["O", 0.4512, 0.1899, 0.8395], ["Sc", 0.1863, 0.3222, 0.5685], ["O", 0.9313, 0.1438, 0.8089], ["Sc", 0.4828, 0.1275, 0.6669], ["O", 0.2152, 0.6901, 0.7006], ["O", 0.3269, 0.2225, 0.5938], ["Sc", 0.1389, 0.2089, 0.2623], ["O", 0.7055, 0.5946, 0.6859], ["O", 0.0409, 0.9368, 0.6857], ["O", 0.2242, 0.3166, 0.3943], ["O", 0.142, 0.6188, 0.1992], ["O", 0.3632, 0.8599, 0.2251], ["Ba", 0.8094, 0.9566, 0.6554], ["O", 0.7476, 0.4857, 0.4764], ["Sc", 0.3302, 0.7955, 0.8262], ["O", 0.0368, 0.2303, 0.5885], ["Sc", 0.2778, 0.0082, 0.171], ["Sc", 0.4664, 0.7722, 0.1087], ["Sc", 0.0108, 0.3045, 0.7696], ["O", 0.8578, 0.469, 0.137], ["O", 0.5685, 0.3041, 0.6656], ["O", 0.1287, 0.8777, 0.1803], ["Sc", 0.0539, 0.0274, 0.849], ["Sc", 0.215, 0.2777, 0.0056], ["O", 0.1311, 0.1209, 0.1044], ["O", 0.4625, 0.5236, 0.6964], ["O", 0.4144, 0.8956, 0.9714], ["Sc", 0.9838, 0.0024, 0.1442], ["Sc", 0.8015, 0.6527, 0.5367], ["O", 0.279, 0.6613, 0.9697], ["O", 0.847, 0.1049, 0.1044], ["O", 0.7314, 0.7992, 0.4611], ["Sc", 0.0487, 0.7692, 0.7525], ["Sc", 0.5989, 0.4634, 0.5783], ["O", 0.3196, 0.4127, 0.9099], ["Sc", 0.6977, 0.9956, 0.1175], ["Sc", 0.0128, 0.5089, 0.0677], ["O", 0.813, 0.2966, 0.3308], ["O", 0.7743, 0.1197, 0.4911], ["O", 0.5189, 0.5946, 0.4708], ["Sc", 0.6509, 0.2118, 0.3979], ["O", 0.3677, 0.9746, 0.7353], ["O", 0.8673, 0.8626, 0.2012], ["Sc", 0.3902, 0.6418, 0.5719], ["O", 0.5843, 0.4359, 0.8949], ["O", 0.2599, 0.5619, 0.4532], ["O", 0.6204, 0.0328, 0.7292], ["O", 0.5111, 0.406, 0.1441], ["O", 0.6084, 0.1231, 0.2418], ["Sc", 0.5867, 0.6169, 0.835], ["Sc", 0.5646, 0.9319, 0.867], ["Sc", 0.3842, 0.2322, 0.423], ["Sc", 0.3815, 0.5088, 0.0675], ["O", 0.6991, 0.3043, 0.069], ["O", 0.0279, 0.4722, 0.4158], ["O", 0.5298, 0.3518, 0.4044], ["O", 0.7008, 0.8755, 0.9683], ["O", 0.3605, 0.7961, 0.4806], ["O", 0.2579, 0.3865, 0.1545], ["O", 0.4955, 0.7639, 0.778], ["O", 0.5071, 0.1195, 0.4824], ["O", 0.9611, 0.644, 0.6306], ["Sc", 0.4517, 0.3664, 0.7954], ["Sc", 0.8567, 0.5771, 0.796], ["Ba", 0.5387, 0.9105, 0.4115], ["Sc", 0.9216, 0.1969, 0.4449], ["O", 0.8876, 0.6651, 0.365], ["O", 0.9688, 0.6891, 0.0855], ["O", 0.7563, 0.6111, 0.9383], ["O", 0.4027, 0.6207, 0.225], ["O", 0.878, 0.4021, 0.7806], ["O", 0.1783, 0.8749, 0.8856], ["Sc", 0.5378, 0.214, 0.0956], ["Sc", 0.7462, 0.7544, 0.2856], ["O", 0.6847, 0.5782, 0.2407], ["O", 0.6127, 0.8454, 0.2028], ["Sc", 0.1319, 0.7599, 0.0264], ["Sc", 0.2803, 0.7255, 0.3258], ["Sc", 0.8467, 0.785, 0.9781], ["Sc", 0.8547, 0.278, 0.1578], ["O", 0.5942, 0.0753, 0.9974], ["O", 0.1412, 0.4452, 0.6837], ["O", 0.9787, 0.9228, 0.9804], ["O", 0.1231, 0.7524, 0.4167]]}, "run_times": ["r²SCAN and HSE06 on the channel's crystal in our DFT code (8 atoms): 8 s on 16 vCPUs (Intel Xeon).", "melt and quench of the insulator on the channel with PET-MAD, 10 runs (278 atoms): 634 to 1,672 s each on 16 vCPUs (AMD EPYC, Intel Xeon).", "r²SCAN relaxation of the stack in our DFT code, 10 runs (374 atoms): 178 to 445 s each on 16 vCPUs (AMD EPYC, Intel Xeon).", "melt, quench and vibrations of the glass with PET-MAD, on its energy's gradient, 6 runs (103 atoms): 3,689 to 4,053 s each on 4 vCPUs (AMD EPYC).", "r²SCAN relaxation of the glass in our DFT code, 6 runs (103 atoms): 90 to 482 s each on 16 vCPUs (AMD EPYC, Intel Xeon).", "levels of the glass in our DFT code, once with HSE06 and twice with dielectric-dependent PBE0, 6 runs (103 atoms): 260 to 535 s each on 16 vCPUs (AMD EPYC, Intel Xeon)."]}